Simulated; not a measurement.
{"formula": "C10H12F2O2S", "space_group": "P2_1", "property": "band gap under pressure", "method": {"name": "r²SCAN+rVV10, from cells of slightly less and more volume with the shape and atoms relaxed, at 0 K", "program": "dft", "known_error": "In our tests of r²SCAN on nine mostly stiff crystals without moments, the gap's dE/d ln V was on average 1.0 eV from the measured one and its dE/dP 7 meV per GPa, though a soft crystal's error per GPa can be many times that."}, "notes": ["Its molecules, chains or layers are only weakly bound to one another, so the modulus, and any slope per GPa, is rough.", "The remaining notes are on the crystal's structure and ground state.", "In a crystal of molecules, the gap in r²SCAN+rVV10 was typically 35 to 45% narrower than by G₀W₀ in our tests."], "structure": {"cell": {"a": 4.636, "b": 10.022, "c": 10.743, "beta": 94.39}, "sites": [["C", "2a", 0.0026, 0, 0.0446], ["C", "2a", 0.0001, 0.9324, 0.1574], ["C", "2a", 0.0154, 0.0707, 0.3755], ["C", "2a", 0.1818, 0.3244, 0.8294], ["C", "2a", 0.1788, 0.4573, 0.0567], ["C", "2a", 0.1671, 0.119, 0.4975], ["C", "2a", 0.2392, 0.007, 0.5906], ["C", "2a", 0.3627, 0.2832, 0.9308], ["C", "2a", 0.3601, 0.3469, 0.0465], ["C", "2a", 0.4569, 0.7948, 0.8432], ["H", "2a", 0.0562, 0.6565, 0.6815], ["H", "2a", 0.0167, 0.1864, 0.541], ["H", "2a", 0.1781, 0.2718, 0.7415], ["H", "2a", 0.148, 0.0833, 0.0344], ["H", "2a", 0.1705, 0.5079, 0.6089], ["H", "2a", 0.1728, 0.5076, 0.146], ["H", "2a", 0.255, 0.851, 0.8295], ["H", "2a", 0.4008, 0.6904, 0.8571], ["H", "2a", 0.4005, 0.936, 0.5631], ["H", "2a", 0.5051, 0.1986, 0.9205], ["H", "2a", 0.4331, 0.3027, 0.2428], ["H", "2a", 0.5068, 0.7398, 0.4573], ["O", "2a", 0.3037, 0.8463, 0.3583], ["O", "2a", 0.4245, 0.1846, 0.4714], ["S", "2a", 0.2553, 0.9736, 0.2847], ["F", "2a", -0.0075, 0.9387, 0.6144], ["F", "2a", 0.3421, 0.0638, 0.7018]], "relaxed_in": "r²SCAN+rVV10", "starting_structure": "a measured one from the Crystallography Open Database"}, "values": {"gap_slope_with_pressure_meV_per_GPa": -132, "gap_slope_with_log_volume_eV": 1.65, "least_direct_gap_slope_with_log_volume_eV": 1.06, "hydrostatic_bulk_modulus_GPa": 12.5}, "ground_state": {"method": "r²SCAN+rVV10", "program": "dft", "energy_above_hull_meV_per_atom": 221, "band_gap_eV": 3.7, "magnetic_order": "none"}, "notes_on_the_results": {"notes": ["With 2% less and more volume (steps of 0.02 in ln V), and the shape and atoms relaxed, the pressure changes by +0.27 and −0.23 GPa, which is a bulk modulus of 12.5 GPa. Each 1% of volume changes a by 0.42%, b by 0.26% and c by 0.35%, and the angles too.", "The r²SCAN+rVV10 gap changes by −33 meV when squeezed and by +33 meV when stretched, so dE/d ln V is 1.65 eV and dE/dP is −132.1 meV per GPa.", "The least direct gap changes by −21 meV when squeezed and by +22 meV when stretched, so its dE/d ln V is 1.06 eV and its dE/dP is −85.1 meV per GPa.", "The remaining notes are on the crystal's structure and ground state.", "Its volume ends 7% smaller than in the measured structure from which it began. The calculation leaves out thermal and zero-point expansion."]}, "run_times": {"this_property": ["r²SCAN+rVV10 relaxation in a fixed cell, 9 runs (54 atoms, 84 k-points): from 36 s (1 step) to 2.8 min (11 steps) on 16 vCPUs (Intel Xeon), summing to 16 min.", "r²SCAN+rVV10 single point with band energies, 3 runs (54 atoms, 20 k-points, bands at 28 k-points): 17 to 22 s each on 16 vCPUs (Intel Xeon), summing to 61 s.", "Together these used 4.4 vCPU-hours."]}}